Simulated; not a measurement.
{"formula": "GaAlSb2", "space_group": "P-4m2", "property": "a dopant's or impurity's charge states, levels and formation energy", "of": {"defect": "P on Al's site"}, "series": ["Guests on Al's site in GaAlSb2 (P-4m2)", "P on Al's site in different crystals"], "results": {"r²SCAN+rVV10": {"method": {"name": "r²SCAN+rVV10 supercell at one k-point, searched from several starting structures in PBEsol, corrected for its size, and set against HSE06's band edges, with the energies of the states that are stable or nearly so from a larger supercell of 96 atoms at four k-points", "program": "VASP 6.6.1 for the supercells and the alignment of the band edges, and our DFT code for the host's permittivities, gap in HSE06 and competing phases, with our own scripts for the search, the relaxations and the size correction", "known_error": "As it's run here, against 16 measured levels of s and p elements on a site (12 in Si or Ge), this method was 0.09 eV off on average, or 7% of the gap (34% at worst), where guessing mid-gap is 31% off. That passed our mark. It gave no value for 2 more. The tests of the method as it's run here weren't blind: the calculation, and our rules for which values count, were refined after results on those cases had been seen, though nothing was fitted to them. Formation energies were checked only for 8 interstitial 3d metals in Si, and were 0.43 eV (16%) from measured ones on average, and mostly too low.", "formation_energies": "They are VASP's, all raised by 0.02 eV, which is our DFT code's difference from it on single points at a charge of +1, each with its own elements. That is because VASP's PAW files here are lighter."}, "values": {"host_band_gap_in_HSE06_eV": 1.09, "stable_charges": [2, 1, 0], "transition_levels": [{"charges": "+2/+1", "above_valence_band_eV": 0.34, "below_conduction_band_eV": 0.76}, {"charges": "+1/0", "above_valence_band_eV": 0.72, "below_conduction_band_eV": 0.38}], "formation_energy_with_fermi_level_at_valence_band_top_eV": {"+2": 1.73, "+1": 2.06, "0": 2.78, "-1": 4.07, "-2": 5.35}, "formation_energy_with_fermi_level_in_mid_gap_eV": 2.61, "growth_for_these_energies": {"favours_the_defect": "most", "chemical_potentials_from_elements_at_0_K_eV": {"P": -0.98, "Al": -0.48}, "in_equilibrium_with": ["elemental Sb", "solid AlSb from the Materials Project", "solid AlP from the Materials Project"]}, "unpaired_electrons": {"+2": 0, "+1": 1, "0": 0}, "capture_of_a_carrier": {"check_of_the_relaxation_energy": {"method": "r²SCAN+rVV10 in VASP, on its own structures, corrected for each cell's size", "in_the_first_supercell_at_one_k_point_eV": 0.08, "in_96_atoms_with_four_k_points_eV": 0.08}, "charge_before": 0, "captures": "hole", "zero_phonon_line_eV": 0.72, "relaxation_energy_eV": 0.08, "mean_phonon_energy_meV": null, "huang_rhys_factor": null, "classical_barrier_to_nonradiative_capture_eV": null, "emission_peak_if_radiative_eV": 0.63, "emission_width_at_300_K_eV": 0.15}}, "bader_charges": {"method": "Bader's partition of r²SCAN+rVV10's density in our DFT code, on VASP's structures and spins, in units of e. They are usually much smaller than formal charges.", "by_the_cell's_charge": {"+2": {"guest": -0.54, "atom_that_it_replaces": 1.84, "nearest_neighbours": [{"element": "Sb", "count": 4, "mean_charge": -0.35, "in_the_perfect_crystal": -1.12}]}, "+1": {"guest": -0.43, "atom_that_it_replaces": 1.84, "nearest_neighbours": [{"element": "Sb", "count": 4, "mean_charge": -0.47, "in_the_perfect_crystal": -1.12}]}, "0": {"guest": -0.33, "atom_that_it_replaces": 1.84, "nearest_neighbours": [{"element": "Sb", "count": 4, "mean_charge": -0.58, "in_the_perfect_crystal": -1.12}]}}}, "second_code": {"method": "Our DFT code repeated the stable states in r²SCAN+rVV10 as single points on VASP's structures and spins, with its own PAW files and its own energies of the elements. It then searched each for a lower electronic state, with the spin free and the atoms held. The structures, the band edges, any change in a larger supercell and any hydrogen-like estimate are taken from the first calculation, so those aren't checked.", "levels_above_valence_band": {"(+2/+1)": {"VASP_eV": 0.34, "dft_eV": 0.35, "difference_as_percent_of_the_gap": 1.2}, "(+1/0)": {"VASP_eV": 0.72, "dft_eV": 0.73, "difference_as_percent_of_the_gap": 0.9}}, "formation_energy_from_the_elements_in_mid_gap": {"VASP_eV": 2.09, "dft_eV": 2.11, "difference_as_percent": 1.0}, "search_by_charge": {"+2": "It found no state more than 0.05 eV lower.", "+1": "It found no state more than 0.05 eV lower.", "0": "It found no state more than 0.05 eV lower."}}, "g0w0": {"method": "Our DFT code ran G₀W₀ from r²SCAN, without spin–orbit coupling, on the host's own cell, with a k-mesh of 5×5×3, and on the defect's closed shells, with the supercell's 48 sites and one k-point. A closed shell's quasiparticle gives the level with the atoms held, and our own code corrects that for the cell's size, taking its charge as a point. VASP's energy of the relaxation that follows is added where an electron leaves, and subtracted where one arrives. A level that takes several electrons at once is the mean of its steps. These levels weren't converged in the cell's size or checked against measurements, and a d or f level can depend strongly on the functional from which G₀W₀ starts.", "host's_gap_eV": 1.2, "levels": {"(+2/+1)": {"r²SCAN+rVV10's_level_as_percent_of_HSE06's_gap": 31, "G₀W₀'s_level_above_its_valence_band_eV": 0.36, "as_percent_of_its_gap": 30, "steps": [{"from_charge": 2, "to_charge": 1, "G₀W₀'s_level_with_the_atoms_held_eV": 0.45, "r²SCAN+rVV10's_relaxation_energy_eV": 0.11, "change_in_a_larger_supercell_eV": 0.02}]}, "(+1/0)": {"r²SCAN+rVV10's_level_as_percent_of_HSE06's_gap": 66, "G₀W₀'s_level_above_its_valence_band_eV": 0.74, "as_percent_of_its_gap": 61, "steps": [{"from_charge": 0, "to_charge": 1, "G₀W₀'s_level_with_the_atoms_held_eV": 0.64, "r²SCAN+rVV10's_relaxation_energy_eV": 0.08, "change_in_a_larger_supercell_eV": 0.02}]}}}}, "HSE06": {"method": {"name": "HSE06 supercell at one k-point, with the atoms relaxed from where r²SCAN+rVV10 left them after a search in PBEsol, and corrected for its size, with r²SCAN+rVV10's changes of energy in a larger supercell of 96 atoms at four k-points", "program": "Our DFT code, after the semilocal runs in VASP 6.6.1, with our own scripts for the search, the relaxations and the size correction", "known_error": "As it's run here, against 18 measured levels of s and p elements on a site (13 in Si or Ge), this method was 0.08 eV off on average, or 9% of the gap (36% at worst), and mostly too high, where guessing mid-gap is 32% off. That passed our mark. The tests of the method as it's run here weren't blind: the calculation, and our rules for which values count, were refined after results on those cases had been seen, though nothing was fitted to them."}, "values": {"host_band_gap_eV": 1.09, "stable_charges": [2, 1, 0], "transition_levels": [{"charges": "+2/+1", "above_valence_band_eV": 0.35, "below_conduction_band_eV": 0.74}, {"charges": "+1/0", "above_valence_band_eV": 0.7, "below_conduction_band_eV": 0.39}], "capture_of_a_carrier": {"check_of_the_relaxation_energy": {"method": "r²SCAN+rVV10 in VASP, on its own structures, corrected for each cell's size", "in_the_first_supercell_at_one_k_point_eV": 0.08, "in_96_atoms_with_four_k_points_eV": 0.08}, "charge_before": 0, "captures": "hole", "zero_phonon_line_eV": 0.7, "relaxation_energy_eV": 0.09, "mean_phonon_energy_meV": null, "huang_rhys_factor": null, "classical_barrier_to_nonradiative_capture_eV": null, "emission_peak_if_radiative_eV": 0.61, "emission_width_at_300_K_eV": 0.16}}}, "DD-RSH-CAM": {"method": {"name": "DD-RSH-CAM supercell at one k-point, with the atoms relaxed from where r²SCAN+rVV10 left them after a search in PBEsol, and corrected for its size, with r²SCAN+rVV10's changes of energy in a larger supercell of 96 atoms at four k-points", "program": "Our DFT code, after the semilocal runs in VASP 6.6.1, with our own scripts for the search, the relaxations and the size correction", "known_error": "As it's run here, against 16 measured levels of s and p elements on a site (13 in Si or Ge), this method was 0.10 eV off on average, or 10% of the gap (42% at worst), and mostly too high, where guessing mid-gap is 31% off. That passed our mark. It gave no value for 2 more. The tests of the method as it's run here weren't blind: the calculation, and our rules for which values count, were refined after results on those cases had been seen, though nothing was fitted to them."}, "values": {"host_band_gap_eV": 1.16, "stable_charges": [2, 1, 0], "transition_levels": [{"charges": "+2/+1", "above_valence_band_eV": 0.32, "below_conduction_band_eV": 0.84}, {"charges": "+1/0", "above_valence_band_eV": 0.67, "below_conduction_band_eV": 0.49}], "capture_of_a_carrier": {"check_of_the_relaxation_energy": {"method": "r²SCAN+rVV10 in VASP, on its own structures, corrected for each cell's size", "in_the_first_supercell_at_one_k_point_eV": 0.08, "in_96_atoms_with_four_k_points_eV": 0.08}, "charge_before": 0, "captures": "hole", "zero_phonon_line_eV": 0.67, "relaxation_energy_eV": 0.1, "mean_phonon_energy_meV": 24, "huang_rhys_factor": 4.1, "classical_barrier_to_nonradiative_capture_eV": 0.81, "emission_peak_if_radiative_eV": 0.57, "emission_width_at_300_K_eV": 0.17}}}}, "agreement": "The functionals r²SCAN+rVV10, HSE06 and DD-RSH-CAM agree that this defect can turn positive (a donor level), and that it is stable at a charge of +2, +1 and 0. A level counts here however deep it is, and needn't dope the crystal. Of the levels that can be compared, (+1/0) differs most: r²SCAN+rVV10, HSE06 and DD-RSH-CAM put it 66%, 64% and 58% of the way up their gaps, and differ by 8% of the gap. These results aren't independent: the hybrids start from r²SCAN+rVV10's structures and spins, or from each other's, and try no other charge, and r²SCAN+rVV10 takes HSE06's band edges.", "formation_energy_from_the_elements_in_mid_gap": {"about": "The guest comes from its element at 0 K, and any atom that it replaces returns to its own, so no compound limits their chemical potentials. The Fermi level is in the middle of HSE06's gap, and each method has its own lowest charge there. The elements have r²SCAN's structures and magnetic orders in each method, but for weak moments and moves worth under 0.05 eV, and any change that r²SCAN found in a larger supercell is added in each. Unless it's noted otherwise, the r²SCAN and rev-vdW-DF2 values are VASP's, shifted by our DFT code's difference from it on single points in r²SCAN. The HSE06 value comes from the same code and supercells as its levels, with no dispersion forces. The rev-vdW-DF2 value comes from single points in VASP on r²SCAN's structures and spins, at each charge within 0.5 eV of the lowest in r²SCAN. HSE06's and rev-vdW-DF2's formation energies haven't been checked against measurements.", "r²SCAN+rVV10": {"program": "VASP, shifted towards our DFT code", "charge": 1, "energy_eV": 2.11}, "HSE06": {"program": "our DFT code", "charge": 1, "energy_eV": 2.28, "by_charge_with_fermi_level_at_valence_band_top_eV": {"+2": 1.38, "+1": 1.73, "0": 2.44}}, "rev-vdW-DF2": {"program": "VASP, shifted towards our DFT code", "charge": 1, "energy_eV": 1.91}, "agreement": {"on_the_sign": "they agree", "spread_eV": 0.37, "spread_as_percent_of_the_mean_size": 18}}, "explaining_quantities": {"about": "These are for the first supercell, and the charges that came out stable, except those whose energy is only an estimate. Each functional relaxes from the last one's structure, and stops once it's predicted to gain under 8 meV more (16 in r²SCAN, after its first step), so distances may be a few hundredths of an Å off its own minimum, or still the last one's. One k-point can split bonds that should be equal, by as much as 6% for a soft centre in a narrow gap, and so a splitting of that size doesn't show a real distortion. A guest's move off its site may be false too. Orbitals are Kohn–Sham ones at the supercell's one k-point, which misses the band edges, and count from that functional's own valence-band top with no correction for the cell's charge, so they aren't transition levels. The nearest atoms needn't all be bonded.", "host_band_edges_on_r²SCAN+rVV10's_structure_with_the_mean_potentials_aligned": {"r²SCAN+rVV10": {"valence_band_top_eV": 0.0, "conduction_band_bottom_eV": 0.73}, "HSE06": {"valence_band_top_eV": -0.23, "conduction_band_bottom_eV": 0.86}}, "host_static_permittivity_in_r²SCAN_principal_values": [13.6, 13.6, 13.6], "r²SCAN+rVV10": {"moments_and_shares": "within VASP's atomic spheres", "nearest_atoms_of_the_replaced_atom_Å": {"Sb": [2.66, 2.66, 2.66, 2.66]}, "by_charge": {"+2": {"no_atom_moved_in_this_functional": true, "nearest_atoms_Å": {"Sb": [2.61, 2.61, 2.62, 2.62]}, "guest_off_its_site_Å": 0.01, "largest_move_of_a_host_atom_Å": 0.09, "the_cell's_moment_μB": 0, "highest_filled_orbital": {"eV": -0.26, "percent_on_the_guest": 1}, "lowest_empty_orbital": {"eV": 0.47, "percent_on_the_guest": 19}}, "+1": {"no_atom_moved_in_this_functional": true, "nearest_atoms_Å": {"Sb": [2.65, 2.66, 2.66, 2.67]}, "guest_off_its_site_Å": 0.01, "largest_move_of_a_host_atom_Å": 0.05, "the_cell's_moment_μB": 1, "moment_on_the_guest_μB": 0.08, "highest_filled_orbital": {"eV": 0.34, "percent_on_the_guest": 18}, "lowest_empty_orbital": {"eV": 0.64, "percent_on_the_guest": 18}}, "0": {"no_atom_moved_in_this_functional": true, "nearest_atoms_Å": {"Sb": [2.66, 2.69, 2.7, 2.72]}, "guest_off_its_site_Å": 0.03, "largest_move_of_a_host_atom_Å": 0.09, "the_cell's_moment_μB": 0, "highest_filled_orbital": {"eV": 0.52, "percent_on_the_guest": 18}, "lowest_empty_orbital": {"eV": 1.39, "percent_on_the_guest": 9}}}}, "HSE06": {"moments_and_shares": "Hirshfeld's and Voronoi's, in our DFT code", "nearest_atoms_of_the_replaced_atom_Å": {"Sb": [2.65, 2.65, 2.66, 2.66]}, "by_charge": {"+2": {"no_atom_moved_in_this_functional": true, "nearest_atoms_Å": {"Sb": [2.6, 2.61, 2.62, 2.62]}, "guest_off_its_site_Å": 0.01, "largest_move_of_a_host_atom_Å": 0.09, "the_cell's_moment_μB": 0, "highest_filled_orbital": {"eV": -0.3, "percent_on_the_guest": 1}, "lowest_empty_orbital": {"eV": 0.84, "percent_on_the_guest": 12}}, "+1": {"no_atom_moved_in_this_functional": true, "nearest_atoms_Å": {"Sb": [2.65, 2.66, 2.66, 2.66]}, "guest_off_its_site_Å": 0.01, "largest_move_of_a_host_atom_Å": 0.05, "the_cell's_moment_μB": 1, "moment_on_the_guest_μB": 0.08, "highest_filled_orbital": {"eV": 0.45, "percent_on_the_guest": 12}, "lowest_empty_orbital": {"eV": 0.98, "percent_on_the_guest": 11}}, "0": {"no_atom_moved_in_this_functional": true, "nearest_atoms_Å": {"Sb": [2.66, 2.68, 2.69, 2.72]}, "guest_off_its_site_Å": 0.03, "largest_move_of_a_host_atom_Å": 0.09, "the_cell's_moment_μB": 0, "highest_filled_orbital": {"eV": 0.61, "percent_on_the_guest": 11}, "lowest_empty_orbital": {"eV": 1.77, "percent_on_the_guest": 9}}}}, "DD-RSH-CAM": {"moments_and_shares": "Hirshfeld's and Voronoi's, in our DFT code", "nearest_atoms_of_the_replaced_atom_Å": {"Sb": [2.65, 2.65, 2.65, 2.65]}, "by_charge": {"+2": {"no_atom_moved_in_this_functional": true, "nearest_atoms_Å": {"Sb": [2.6, 2.6, 2.61, 2.62]}, "guest_off_its_site_Å": 0.01, "largest_move_of_a_host_atom_Å": 0.09, "the_cell's_moment_μB": 0, "highest_filled_orbital": {"eV": -0.29, "percent_on_the_guest": 1}, "lowest_empty_orbital": {"eV": 0.82, "percent_on_the_guest": 11}}, "+1": {"no_atom_moved_in_this_functional": true, "nearest_atoms_Å": {"Sb": [2.64, 2.65, 2.65, 2.66]}, "guest_off_its_site_Å": 0.01, "largest_move_of_a_host_atom_Å": 0.05, "the_cell's_moment_μB": 1, "moment_on_the_guest_μB": 0.09, "highest_filled_orbital": {"eV": 0.4, "percent_on_the_guest": 11}, "lowest_empty_orbital": {"eV": 0.95, "percent_on_the_guest": 11}}, "0": {"no_atom_moved_in_this_functional": true, "nearest_atoms_Å": {"Sb": [2.65, 2.68, 2.69, 2.72]}, "guest_off_its_site_Å": 0.03, "largest_move_of_a_host_atom_Å": 0.09, "the_cell's_moment_μB": 0, "highest_filled_orbital": {"eV": 0.55, "percent_on_the_guest": 11}, "lowest_empty_orbital": {"eV": 1.76, "percent_on_the_guest": 9}}}}}, "structure": {"host": {"relaxed_in": "r²SCAN+rVV10", "relaxed_by": "our DFT code", "cell": {"a": 4.338, "c": 6.129}, "sites": [["Ga", "1a", 0, 0, 0], ["Al", "1c", 0.5, 0.5, 0.5], ["Sb", "2g", 0, 0.5, 0.2487]], "starting_structure": "an ordered model of a disordered alloy, made by putting other elements into a structure from the Materials Project or the Crystallography Open Database and relaxing it with the learned potential PET-OMat"}, "defect_in_r²SCAN+rVV10": {"supercell_vectors_Å": [[-4.338, -8.677, -6.129], [4.338, -8.677, 6.129], [-8.677, 4.338, 6.129]], "the_16_nearest_atoms_from_the_guest_by_charge_Å": {"+2": [["Sb", -0.01, 2.12, 1.51], ["Sb", -0.01, -2.12, 1.52], ["Sb", -2.14, 0.01, -1.51], ["Sb", 2.14, 0.01, -1.52], ["Ga", 2.11, -2.21, -3.04], ["Ga", 2.21, 2.09, 3.06], ["Ga", -2.12, -2.2, -3.06], ["Ga", 2.21, -2.11, 3.07], ["Ga", 2.13, 2.22, -3.05], ["Ga", -2.12, 2.22, -3.06], ["Ga", -2.21, 2.12, 3.07], ["Al", -4.34, 0.02, 0.08], ["Al", 4.34, -0.02, 0.04], ["Ga", -2.22, -2.12, 3.07], ["Al", -0.02, -4.35, -0.04], ["Al", 0.02, 4.36, -0.05]], "+1": [["Sb", -2.15, 0.0, -1.55], ["Sb", -0.02, -2.19, 1.52], ["Sb", 2.15, 0.0, -1.57], ["Sb", -0.01, 2.19, 1.52], ["Ga", 2.18, -2.15, 3.05], ["Ga", 2.18, 2.14, 3.05], ["Al", 4.32, -0.01, 0.02], ["Al", -4.33, 0.01, 0.03], ["Ga", -2.2, 2.15, 3.05], ["Ga", 2.13, -2.2, -3.07], ["Ga", -2.2, -2.15, 3.05], ["Ga", -2.14, 2.2, -3.07], ["Ga", 2.14, 2.2, -3.08], ["Ga", -2.14, -2.2, -3.08], ["Al", 0.0, 4.35, -0.04], ["Al", -0.02, -4.35, -0.04]], "0": [["Sb", -2.14, -0.02, -1.58], ["Sb", 2.15, -0.02, -1.61], ["Sb", -0.04, -2.23, 1.51], ["Sb", -0.03, 2.24, 1.54], ["Al", 4.28, 0.0, 0.0], ["Ga", 2.14, -2.18, 3.03], ["Al", -4.31, 0.0, -0.03], ["Ga", 2.14, 2.19, 3.06], ["Ga", -2.2, -2.18, 3.04], ["Al", -0.03, 4.34, -0.03], ["Ga", -2.18, 2.16, -3.08], ["Ga", -2.2, 2.19, 3.05], ["Ga", 2.14, 2.17, -3.1], ["Al", -0.01, -4.36, -0.03], ["Ga", 2.14, -2.2, -3.1], ["Ga", -2.18, -2.19, -3.11]]}}}, "notes": {"on all the methods": ["Charges from +2 to −4 were calculated, in a supercell of 48 atoms whose images lie 11.5 Å apart. There, at one mean-value k-point, away from Γ, VASP relaxed 72 defect structures with PBEsol, and then, with r²SCAN+rVV10, the best at each charge that the defect held. A relaxation stops, often at its first step in the second functional, once it is predicted to gain under 4 meV more in the first or 8 meV in the second (16 after its first step), and that gain is counted. One that runs out of steps may have up to 50 meV left. The size correction (after Kumagai and Oba) uses a static permittivity of 13.6. Of the structures in PBEsol, 36 began from random distortions, at charges of +2, +1, 0, −1 and −2. Where PBEsol left other forms near the best there, the lowest few were relaxed in r²SCAN+rVV10 too. Last, ten in PBEsol began from the best structure of a nearby charge. That stage found no clearly lower state that is counted.", "Only the nearest neighbours are listed, so longer bonds may be left out.", "Every value leaves out spin–orbit coupling, which in r²SCAN+rVV10 narrows the host's gap by 0.21 eV (28%).", "The host was relaxed with its symmetry kept. On a coarser k-mesh that both codes took, VASP's gap with the supercell's PAW files differs from our DFT code's in HSE06 by +0.032 eV (+2.9%), and in DD-RSH-CAM by +0.132 eV (+11.2%). The conduction-band bottom is set by our DFT code's gap, so depths below it from VASP's cells would change by as much against VASP's own.", "DD-RSH-CAM's share of exact exchange comes from the electronic permittivity in r²SCAN, and wasn't made self-consistent. Fitted to the screening in the random-phase approximation on r²SCAN's bands, its inverse range is 1.15 Å⁻¹.", "The search can still miss a lower structure. In 91 settled defects of a random sample, twelve further random starting structures at each charge that they held lowered the least energy at some Fermi level by over 0.1 eV in 11, in r²SCAN's first supercell. The median of those falls was 0.4 eV (17% of the gap), and the largest 1.9 eV. Counting unstable charges too, 27 of 424 states fell by over 0.1 eV. This record's values include no such further random structures.", "To scale any error here, 0.1 eV is 9.1% of this crystal's gap in HSE06. The tests and other runs of ours that the methods' notes cite mostly used earlier builds of the programs."], "on r²SCAN+rVV10": ["Aligned by the mean electrostatic potential, HSE06's valence-band top lies 0.23 eV below r²SCAN+rVV10's, and its conduction-band bottom 0.13 eV above r²SCAN+rVV10's, whose gap is 0.73 eV with the supercell's settings. Unless it is said below, a deep level stays put while those edges move, so its depth changes by that edge's shift.", "With r²SCAN+rVV10, VASP also relaxed the states that are stable or nearly so in a larger supercell, of 96 atoms whose images lie 15.0 Å apart, and corrected them likewise. That changed their energies by 0.00 eV at +2, +0.02 eV at +1, +0.03 eV at 0 and +0.07 eV at −1. In that cell they and the perfect crystal were last relaxed with four k-points in place of one, which by itself changed their energies by up to 0.10 eV. The results include those changes, while the structures and the relaxation that follows a capture are the first cell's. Any other charge takes the change of the nearest one that was repeated. Counting from the valence-band top, the first cell alone gave (+2/+1) at 0.32 eV; (+1/0) at 0.70 eV.", "No negative state was found to be stable in the gap (though the crossing (0/−1) lies only 0.19 eV inside the conduction band).", "At a charge of +2, it has 4 Sb at 2.62 Å, where Al had 4 Sb at 2.66 Å. At a charge of +1, with one unpaired electron and 77% of the atoms' spin on four Sb and one P, it has 4 Sb at 2.66 Å, where Al had 4 Sb at 2.66 Å. At a charge of 0, it has 4 Sb at 2.66 to 2.72 Å, where Al had 4 Sb at 2.66 Å.", "At a charge of −2 it or the atoms near it can rearrange, but the best such structure that was found misses being stable by 0.38 eV where it comes nearest: it has 3 Sb at 2.47 to 3.00 Å and 1 Al at 2.64 Å, where Al had 4 Sb at 2.66 Å (of which 1 Sb is now 4.07 Å away), and lies 1.8 Å off the site.", "These energies put the crystal 4 meV per atom above its competing phases of other formulas, which is within the functional's error, so it is taken as level with them, which narrows the chemical potentials' range or fixes them.", "At a charge of 0 the defect can capture a hole from the valence-band top, which frees 0.72 eV. The atoms then move, by 2.0 amu^½ Å in mass-weighted distance, and give 0.08 eV to phonons, so the emission peaks at 0.63 eV. They relax too little within the cell for the phonons' energy to be told from noise, but by a classical estimate the band is 0.15 eV wide at half its height at 300 K. As it came, that energy is 24 meV, for a Huang–Rhys factor of 3.4, which is only for information. The two states' parabolas cross 1.2 eV up, which is the classical barrier to capture without light. Any error in HSE06's gap passes into these energies. With so little relaxation the barrier can't be told from noise either. In our tests of an earlier version of this method in GaN, emission peaks were 0.15 to 0.9 eV too low, or 4 to 26% of its gap.", "These further numbers aren't settled. At a charge of +1 the search for a trapped electron found one that is bound by 0.78 eV, but only 18% of it lies on its leading atom. The distortion that traps the electron costs 0.12 eV, so that its light would peak at 0.19 eV.", "With the Fermi level at the valence-band top, the formation energy is 7.07 eV at a charge of −3 and 8.81 eV at −4. By these runs those charges are never stable, and in a larger cell the defect may not keep them.", "The chemical potentials rest on energies at 0 K in r²SCAN+rVV10, by our DFT code, of the elements, the host and any competing phases, each relaxed within its symmetry and searched for lower magnetic states in small cells. Those phases were picked from lists of known and predicted crystals by earlier calculations and learned potentials' estimates, so one may have been missed. Unmeasured cells that seem to be only the host with a little of the guest weren't counted."], "on HSE06": ["Our DFT code then relaxed the perfect cell and eight of the defect's structures in HSE06, on the same lattice but without dispersion forces. The perfect cell's atoms moved by up to 0.01 Å, which gained 0.00 eV, and the defect's structures were given the same moves beforehand. The valence-band top and the gap of 1.09 eV are HSE06's by our DFT code for the crystal's own cell, whose atoms were relaxed likewise, but on a k-mesh and with its symmetry kept. That hardly changed the gap.", "At each structure's end our DFT code searched for a lower electronic state, with the net spin free. The atoms were held in that search, so it can miss a state that is lower only once they have moved. For the states that count it found none more than 0.03 eV lower.", "With r²SCAN+rVV10, VASP also relaxed the states that are stable or nearly so in a larger supercell, of 96 atoms whose images lie 15.0 Å apart, and corrected them likewise. That changed their energies by 0.00 eV at +2, +0.02 eV at +1, +0.03 eV at 0 and +0.07 eV at −1. In that cell they and the perfect crystal were last relaxed with four k-points in place of one, which by itself changed their energies by up to 0.10 eV. HSE06 wasn't run in that cell, and its energies at those charges are given the same changes. Any other charge takes the change of the nearest one that was repeated.", "As the Fermi level rises through the gap, the defect's charge goes from +2 to +1, then 0. (+2/+1) lies 0.35 eV above the valence-band top and 0.74 eV below the conduction-band bottom. (+1/0) lies 0.70 eV above the valence-band top and 0.39 eV below the conduction-band bottom. No negative state was found to be stable in the gap (though the crossing (0/−1) lies only 0.20 eV inside the conduction band).", "Counting from the valence-band top, the study from r²SCAN+rVV10's energies, in the same gap, has (+2/+1) at 0.34 eV; (+1/0) at 0.72 eV.", "At a charge of +2, it has 4 Sb at 2.61 Å, where Al had 4 Sb at 2.66 Å. At a charge of +1, with one unpaired electron and 63% of the atoms' spin on four Sb and one P, it has 4 Sb at 2.66 Å, where Al had 4 Sb at 2.66 Å. At a charge of 0, it has 4 Sb at 2.66 to 2.72 Å, where Al had 4 Sb at 2.66 Å.", "At a charge of −2 it can rearrange, but the best such structure that was found misses being stable by 0.37 eV where it comes nearest: it has 2 Sb at 2.46 to 2.52 Å and 1 Al at 2.64 Å, where Al had 4 Sb at 2.66 Å (of which 2 Sb are now 3.02 to 4.03 Å away), and lies 1.8 Å off the site.", "The defect's own relaxation in HSE06 gained 0.00 eV at +2, 0.00 eV at +1, 0.00 eV at 0, 0.02 eV at −1, 0.02 eV at −2, 0.02 eV at −3 and 0.02 eV at −4.", "At a charge of 0 the defect can capture a hole from the valence-band top, which frees 0.70 eV. The atoms then move, by 2.0 amu^½ Å in mass-weighted distance, and give 0.09 eV to phonons, so the emission peaks at 0.61 eV. They relax too little within the cell for the phonons' energy to be told from noise, but by a classical estimate the band is 0.16 eV wide at half its height at 300 K. As it came, that energy is 24 meV, for a Huang–Rhys factor of 3.8, which is only for information. The two states' parabolas cross 0.98 eV up, which is the classical barrier to capture without light. Any error in HSE06's gap passes into these energies. With so little relaxation the barrier can't be told from noise either. This hybrid's light, as it's calculated here, wasn't checked against measurement."], "on DD-RSH-CAM": ["Our DFT code then relaxed the perfect cell and eight of the defect's structures in DD-RSH-CAM, on the same lattice but without dispersion forces. The perfect cell's atoms moved by up to 0.02 Å, which gained 0.02 eV, and the defect's structures were given the same moves beforehand. The valence-band top and the gap of 1.16 eV are DD-RSH-CAM's by our DFT code for the crystal's own cell, whose atoms were relaxed likewise, but on a k-mesh and with its symmetry kept. That narrowed the gap by 0.01 eV. DD-RSH-CAM's share of exact exchange falls from 100% at short range to 8% at long range, which is the inverse of the crystal's electronic permittivity, and is half way between at 0.4 Å.", "At each structure's end our DFT code searched for a lower electronic state, with the net spin free. The atoms were held in that search, so it can miss a state that is lower only once they have moved. For the states that count it found none more than 0.03 eV lower.", "With r²SCAN+rVV10, VASP also relaxed the states that are stable or nearly so in a larger supercell, of 96 atoms whose images lie 15.0 Å apart, and corrected them likewise. That changed their energies by 0.00 eV at +2, +0.02 eV at +1, +0.03 eV at 0 and +0.07 eV at −1. In that cell they and the perfect crystal were last relaxed with four k-points in place of one, which by itself changed their energies by up to 0.10 eV. DD-RSH-CAM wasn't run in that cell, and its energies at those charges are given the same changes. Any other charge takes the change of the nearest one that was repeated.", "As the Fermi level rises through the gap, the defect's charge goes from +2 to +1, then 0. (+2/+1) lies 0.32 eV above the valence-band top and 0.84 eV below the conduction-band bottom. (+1/0) lies 0.67 eV above the valence-band top and 0.49 eV below the conduction-band bottom. No negative state was found to be stable in the gap (though the crossing (0/−1) lies only 0.14 eV inside the conduction band).", "Counting from the valence-band top, the study from r²SCAN+rVV10's energies, in HSE06's gap of 1.1 eV, has (+2/+1) at 0.34 eV; (+1/0) at 0.72 eV. That puts (+2/+1) 0.76 eV and (+1/0) 0.38 eV below HSE06's conduction-band bottom.", "At a charge of +2, it has 4 Sb at 2.61 Å, where Al had 4 Sb at 2.65 Å. At a charge of +1, with one unpaired electron and 62% of the atoms' spin on four Sb and one P, it has 4 Sb at 2.65 Å, where Al had 4 Sb at 2.65 Å. At a charge of 0, it has 4 Sb at 2.65 to 2.72 Å, where Al had 4 Sb at 2.65 Å.", "At a charge of −2 it can rearrange, but the best such structure that was found misses being stable by 0.24 eV where it comes nearest: it has 3 Sb at 2.46 to 3.00 Å and 1 Al at 2.64 Å, where Al had 4 Sb at 2.65 Å (of which 1 Sb is now 4.00 Å away), and lies 1.8 Å off the site.", "The defect's own relaxation in DD-RSH-CAM gained 0.00 eV at +2, 0.00 eV at +1, 0.00 eV at 0, 0.02 eV at −1, 0.02 eV at −2, 0.01 eV at −3 and 0.02 eV at −4.", "At a charge of 0 the defect can capture a hole from the valence-band top, which frees 0.67 eV. The atoms then move, by 2.0 amu^½ Å in mass-weighted distance, and give 0.10 eV to phonons, so the emission peaks at 0.57 eV. By the forces that set off that motion, the phonons' mean energy is 24 meV, and so the Huang–Rhys factor is 4.1. That makes the band 0.12 eV wide at half its height in the cold, and 0.17 eV at 300 K. The two states' parabolas cross 0.81 eV up, which is the classical barrier to capture without light. Any error in DD-RSH-CAM's gap passes into these energies. Stiff modes rule the phonons' mean energy, so the Huang–Rhys factor is a lower bound. This hybrid's light, as it's calculated here, wasn't checked against measurement."]}, "run_times": ["HSE06 single point, with a search for lower states, in our DFT code, 2 runs (48 atoms): 128 to 134 s each on 8 vCPUs (AMD EPYC).", "HSE06 relaxation, with a search for lower states, in our DFT code, 9 runs (48 atoms): 73 to 748 s each on 8 vCPUs (AMD EPYC, Intel Xeon).", "HSE06 band edges of the host in our DFT code (4 atoms): 7 s on 16 vCPUs (AMD EPYC).", "HSE06 relaxation of the host's own cell in our DFT code (4 atoms): 20 s on 8 vCPUs (Intel Xeon).", "HSE06 band edges of the host in our DFT code (4 atoms): 28 s on 8 vCPUs (Intel Xeon).", "DD-RSH-CAM single point, with a search for lower states, in our DFT code, 2 runs (48 atoms): 149 to 204 s each on 8 vCPUs (AMD EPYC).", "DD-RSH-CAM relaxation, with a search for lower states, in our DFT code, 9 runs (48 atoms): 109 to 981 s each on 8 vCPUs (AMD EPYC, Intel Xeon).", "DD-RSH-CAM band edges of the host in our DFT code (4 atoms): 7 s on 16 vCPUs (AMD EPYC).", "DD-RSH-CAM relaxation of the host's own cell in our DFT code (4 atoms): 11 s on 8 vCPUs (AMD EPYC).", "DD-RSH-CAM band edges of the host in our DFT code (4 atoms): 43 s on 8 vCPUs (Intel Xeon).", "HSE06 single point of a reference in our DFT code, 2 runs (1 to 4 atoms): 9 to 11 s each on 8 vCPUs (AMD EPYC).", "r²SCAN+rVV10 single point, with a search for lower states, in our DFT code, 4 runs (48 atoms): 46 to 97 s each on 8 vCPUs (AMD EPYC, Intel Xeon).", "r²SCAN+rVV10 single point of a reference in our DFT code, 2 runs (1 to 4 atoms): 4 to 5 s each on 8 vCPUs (AMD EPYC).", "G₀W₀ of the host in our DFT code (4 atoms): 18 s on 16 vCPUs (Intel Xeon).", "G₀W₀ of a doped supercell in our DFT code, 2 runs (48 atoms): 60 to 68 s each on 16 vCPUs (AMD EPYC)."]}